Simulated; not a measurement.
{"material": "amorphous Al₃₈Si₂₈Sr₂₀Hf₁₄ oxynitride with 22% N", "family": "amorphous high-κ oxides", "design": {"base": "Al", "second": "Hf", "second_percent": 14, "third": "Sr", "third_percent": 20, "fourth": "Si", "fourth_percent": 28, "nitrogen": 22}, "nominal_atomic_percent": {"Al": 15.51, "Hf": 5.71, "N": 13.02, "O": 46.17, "Si": 11.43, "Sr": 8.16}, "method": "One cell of this glass, which learned potentials quenched from the melt and DFT then relaxed. One cell's values scatter about the glass's. Springs kept the hot anions from pairing. So fast a quench leaves more disorder than a real glass has, and the composition may really crystallise or unmix. VASP then calculated the cells in r²SCAN+rVV10 at one k-point, without spin. A cell counts as relaxed if no force is over 0.15 eV/Å. A learned potential proposes how the ions follow a strain or a field, and directions in which it slides are pinned. That can leave one cell's modulus a fifth too high. The moduli are Voigt's averages, an upper bound. Neighbours are counted within 1.32 times the cation's usual distance to its three nearest anions, and their means are over the cations. The mean bond length averages each kind of bond's median. The formation energy is from the elements' crystals and molecules, whose runs had their own cutoff and k-meshes, with no correction. The electrons' responses are plain r²SCAN's. The spectrum is of independent electrons on a finer mesh, with the empty bands raised by HSE06's shift. Tauc's line is fitted where α is 30,000 to 200,000 per cm, and no gap is given where it ends well below the cells' lowest transitions. The index is at 633 nm, from ε∞ in a finite field, with that spectrum's dispersion.", "check_against_measurements": {"summary": "Against measurements on dense films and bulk glasses of oxides and oxynitrides, this method's mean error, and its root-mean-square error in a change, were: density 1% low and 5% (45 cases); Young's modulus 18% low and 21% (29 cases); index 1% high and 3% (34 cases); dielectric constant κ 3% low and 37% (76 cases); Tauc gap 13% low and 23% (31 cases, and 1 with no value). Over amorphous materials of all sorts, they were 1% high and 2% for 50 bond lengths, and 1% high and 13% for 53 coordination numbers. No formation energy or thermal conductivity was compared.", "properties": {"density": {"bar": "met", "least_change_taken_as_resolved": "12%"}, "Young's modulus": {"bar": "missed, with an error in a change of 21% (23% among films), against a bar of 11% and 64% for predicting no change", "least_change_taken_as_resolved": "26%"}, "refractive index": {"bar": "missed, with an error in a change of 4.1% among films, against a bar of 3.5% and 19% for predicting no change", "least_change_taken_as_resolved": "7%"}, "dielectric constant κ": {"bar": "missed, with an error in a change of 37% (45% among films), against a bar of 15% and 90% for predicting no change", "least_change_taken_as_resolved": "57%"}, "Tauc gap": {"bar": "missed, with an error in a change of 23%, against a bar of 9% and 39% for predicting no change", "least_change_taken_as_resolved": "26%"}, "mean bond length": {"bar": "missed, with an error in a change of 2.7% among films, against a bar of 2% and 22% for predicting no change", "least_change_taken_as_resolved": "4%"}, "mean coordination number": {"bar": "missed, with an error in a change of 13% (15% among films), against a bar of 10% and 69% for predicting no change", "least_change_taken_as_resolved": "17%"}}}, "atoms_in_the_cell": {"Al": 17, "Hf": 6, "N": 13, "O": 48, "Si": 11, "Sr": 8}, "density_g_per_cm3": 4.387, "youngs_modulus_gpa": 123.602, "mean_coordination": 5.167, "mean_bond_length_angstrom": 2.061, "formation_energy_ev_per_atom": -2.868, "static_dielectric_constant": 11.464, "refractive_index": 1.807, "tauc_gap_ev": 5.055, "bulk_modulus_gpa": 101.36, "shear_modulus_gpa": 47.658, "electronic_dielectric_constant": 3.186, "hse06_gap_between_levels_at_gamma_ev": 4.319, "failures": [], "structure_from_the_learned_potential": {"cubic_cell_side_angstrom": 10.976, "positions_angstrom": {"Al": [[10.723, 3.649, 3.301], [5.993, 7.539, 5.051], [4.628, 3.922, 3.096], [5.111, 3.834, 8.929], [1.111, 0.921, 2.921], [7.361, 2.116, 10.402], [7.963, 3.362, 2.28], [5.716, 10.103, 6.929], [10.764, 8.784, 3.451], [3.925, 2.515, 0.341], [5.07, 5.372, 6.257], [6.357, 9.661, 3.47], [5.798, 4.848, 0.673], [9.891, 7.716, 6.655], [1.576, 6.215, 3.13], [10.759, 7.135, 0.842], [10.893, 4.743, 5.683]], "Hf": [[0.524, 1.744, 6.133], [2.054, 3.803, 8.384], [8.478, 10.175, 5.581], [8.013, 4.964, 7.02], [4.063, 2.707, 5.948], [5.466, 6.912, 8.592]], "N": [[1.312, 5.437, 9.268], [7.773, 3.034, 6.252], [4.091, 2.298, 3.886], [4.821, 1.214, 1.405], [3.997, 10.318, 7.646], [9.875, 6.38, 10.385], [2.585, 1.857, 7.088], [6.14, 9.111, 8.466], [9.535, 0.864, 5.857], [7.529, 6.928, 8.855], [8.71, 8.987, 7.324], [10.208, 3.203, 4.972], [9.648, 5.951, 6.2]], "O": [[3.177, 7.976, 1.809], [3.705, 4.412, 7.175], [9.373, 4.441, 2.47], [4.514, 7.694, 4.052], [2.702, 0.15, 2.685], [8.44, 2.634, 0.715], [8.185, 2.165, 3.575], [6.029, 4.947, 7.752], [0.872, 3.795, 6.765], [4.156, 4.006, 1.269], [0.107, 0.363, 10.932], [2.309, 1.734, 0.438], [9.886, 8.635, 5.016], [7.044, 0.497, 0.025], [7.466, 5.513, 0.222], [4.628, 10.396, 10.466], [0.854, 7.929, 10.556], [6.841, 0.447, 6.617], [7.77, 1.797, 8.743], [9.872, 7.967, 2.112], [3.594, 3.151, 9.632], [5.997, 3.228, 10.42], [4.748, 4.439, 4.86], [0.846, 5.934, 1.545], [8.618, 4.506, 8.922], [4.983, 5.472, 9.947], [0.247, 2.329, 2.271], [1.201, 7.797, 3.808], [4.837, 7.081, 6.654], [3.956, 8.084, 9.482], [6.057, 9.719, 1.656], [0.728, 2.484, 9.367], [5.466, 2.433, 7.534], [6.815, 6.018, 5.563], [6.279, 9.232, 5.526], [6.377, 4.122, 2.359], [5.318, 6.475, 1.565], [3.281, 5.681, 3.013], [4.923, 10.687, 3.834], [0.702, 5.023, 4.08], [6.96, 7.922, 3.531], [0.164, 10.389, 2.875], [7.947, 10.391, 3.665], [1.428, 1.346, 4.559], [0.07, 7.666, 8.025], [2.063, 0.17, 9.301], [8.502, 9.177, 10.081], [1.2, 10.684, 6.914]], "Si": [[5.679, 10.956, 0.673], [8.823, 2.271, 5.096], [0.314, 6.778, 9.373], [4.598, 9.534, 9.09], [8.36, 5.81, 9.866], [1.267, 1.27, 10.289], [7.042, 1.928, 7.33], [2.536, 0.279, 7.696], [4.178, 0.902, 2.964], [7.816, 8.648, 8.724], [4.19, 7.02, 2.606]], "Sr": [[10.542, 9.997, 8.903], [8.666, 6.319, 3.84], [2.935, 6.159, 0.081], [2.343, 9.785, 0.632], [10.548, 3.909, 0.107], [9.135, 0.391, 1.672], [2.815, 9.468, 4.666], [7.459, 7.886, 1.053]]}}, "structure_relaxed_by_dft": {"cubic_cell_side_angstrom": 10.972, "positions_angstrom": {"Al": [[10.717, 3.65, 3.308], [5.984, 7.535, 5.049], [4.64, 3.918, 3.101], [5.102, 3.83, 8.918], [1.108, 0.927, 2.918], [7.357, 2.117, 10.392], [7.962, 3.355, 2.275], [5.719, 10.092, 6.928], [10.748, 8.787, 3.443], [3.931, 2.517, 0.347], [5.072, 5.374, 6.264], [6.361, 9.655, 3.457], [5.798, 4.834, 0.674], [9.891, 7.716, 6.648], [1.568, 6.209, 3.127], [10.748, 7.132, 0.84], [10.893, 4.74, 5.691]], "Hf": [[0.51, 1.744, 6.135], [2.059, 3.813, 8.381], [8.465, 10.158, 5.576], [8.008, 4.955, 7.001], [4.068, 2.715, 5.937], [5.448, 6.911, 8.599]], "N": [[1.331, 5.447, 9.272], [7.747, 3.032, 6.241], [4.105, 2.296, 3.892], [4.824, 1.217, 1.411], [3.995, 10.315, 7.638], [9.876, 6.368, 10.373], [2.603, 1.853, 7.083], [6.139, 9.115, 8.477], [9.521, 0.862, 5.851], [7.511, 6.939, 8.891], [8.703, 8.971, 7.323], [10.193, 3.206, 4.984], [9.64, 5.95, 6.202]], "O": [[3.195, 7.989, 1.799], [3.724, 4.412, 7.193], [9.365, 4.438, 2.473], [4.502, 7.689, 4.06], [2.7, 0.154, 2.688], [8.434, 2.621, 0.714], [8.182, 2.165, 3.571], [6.035, 4.956, 7.758], [0.9, 3.792, 6.753], [4.159, 4.007, 1.276], [0.104, 0.371, 10.925], [2.31, 1.748, 0.444], [9.887, 8.635, 5.014], [7.03, 0.498, 10.971], [7.477, 5.478, 0.231], [4.612, 10.405, 10.458], [0.847, 7.931, 10.554], [6.845, 0.441, 6.617], [7.783, 1.796, 8.737], [9.853, 7.965, 2.107], [3.589, 3.153, 9.633], [5.986, 3.222, 10.417], [4.733, 4.452, 4.863], [0.838, 5.927, 1.542], [8.612, 4.506, 8.901], [4.988, 5.47, 9.952], [0.25, 2.338, 2.272], [1.197, 7.802, 3.784], [4.848, 7.089, 6.652], [3.946, 8.084, 9.486], [6.067, 9.72, 1.646], [0.737, 2.485, 9.352], [5.461, 2.43, 7.545], [6.816, 6.015, 5.563], [6.297, 9.225, 5.526], [6.377, 4.116, 2.363], [5.321, 6.47, 1.56], [3.272, 5.687, 3.002], [4.921, 10.668, 3.832], [0.697, 5.025, 4.086], [6.943, 7.913, 3.52], [0.159, 10.388, 2.864], [7.954, 10.38, 3.653], [1.419, 1.344, 4.56], [0.08, 7.666, 8.016], [2.07, 0.169, 9.303], [8.516, 9.19, 10.086], [1.197, 10.679, 6.918]], "Si": [[5.67, 10.957, 0.668], [8.811, 2.265, 5.096], [0.316, 6.777, 9.367], [4.591, 9.535, 9.085], [8.358, 5.802, 9.862], [1.275, 1.275, 10.288], [7.041, 1.923, 7.327], [2.541, 0.279, 7.694], [4.18, 0.899, 2.967], [7.815, 8.65, 8.735], [4.193, 7.023, 2.606]], "Sr": [[10.556, 9.992, 8.896], [8.662, 6.324, 3.834], [2.937, 6.148, 0.095], [2.338, 9.781, 0.634], [10.544, 3.893, 0.123], [9.114, 0.354, 1.639], [2.795, 9.469, 4.669], [7.433, 7.868, 1.024]]}}, "run_times": ["melt and quench on the learned potential PET-MAD-S 1.6 (with VASP's single points, to correct its pressure), 6 runs (98 to 103 atoms): 4,845 to 5,221 s each on 4 vCPUs (AMD EPYC).", "r²SCAN+rVV10 relaxation in VASP, 6 runs (98 to 103 atoms): 314 to 1,509 s each on 16 vCPUs (AMD EPYC, Intel Xeon).", "r²SCAN response to a field in VASP, 4 runs (98 to 103 atoms): 838 to 1,613 s each on 16 vCPUs (AMD EPYC, Intel Xeon).", "r²SCAN+rVV10 force constants in VASP, 4 runs (98 to 103 atoms): 427 to 774 s each on 16 vCPUs (AMD EPYC).", "r²SCAN+rVV10 elastic constants in VASP, 6 runs (98 to 103 atoms): 950 to 1,367 s each on 16 vCPUs (AMD EPYC, Intel Xeon).", "HSE06 levels in VASP, 4 runs (98 to 103 atoms): 111 to 222 s each on 16 vCPUs (AMD EPYC, Intel Xeon).", "r²SCAN optical spectrum in VASP, 4 runs (98 to 103 atoms): 619 to 813 s each on 16 vCPUs (AMD EPYC)."]}